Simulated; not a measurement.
{"formula": "Cs2CuNbSe4", "space_group": "Fddd", "property": "relaxed structure and ground state", "method": {"name": "r²SCAN+rVV10", "program": "dft", "in_general": "The crystal is relaxed with density functional theory in a plane-wave PAW code, using r²SCAN+rVV10, with spin. That is r²SCAN, a meta-GGA functional, with the nonlocal rVV10 term for dispersion forces. DFT starts from a learned potential's guess (PET-MAD or PET-OMat) where that lies near the starting structure, and from the starting structure too where the guess goes far. A few collinear magnetic orders are tried wherever a moment survives, and the relaxation keeps the starting symmetry unless such an order lowers it. All this is at 0 K, for perfectly ordered crystals, without zero-point energy, spin–orbit coupling or a Hubbard U."}, "values": {"volume_Å3_per_atom": 32.93, "density_g_per_cm3": 4.65, "formation_energy_eV_per_atom": -1.159, "cohesive_energy_eV_per_atom": 4.07, "band_gap_eV": 1.87, "least_direct_gap_eV": 2.24, "magnetic_order": "none"}, "structure": {"origin_choice": 2, "cell": {"a": 5.773, "b": 14.454, "c": 25.259}, "sites": [["Cs", "16g", 0.125, 0.125, 0.4461], ["Cu", "8a", 0.125, 0.125, 0.125], ["Nb", "8b", 0.125, 0.125, 0.625], ["Se", "32h", 0.1219, 0.2796, 0.9295]], "relaxed_in": "r²SCAN+rVV10", "starting_structure": "a measured one from the Crystallography Open Database", "before_relaxation": {"space_group": "Fddd", "origin_choice": 2, "cell": {"a": 5.804, "b": 14.486, "c": 25.418}, "sites": [["Cs", "16g", 0.125, 0.125, 0.4469], ["Cu", "8a", 0.125, 0.125, 0.125], ["Nb", "8b", 0.125, 0.125, 0.625], ["Se", "32h", 0.1181, 0.2796, 0.9292]]}}, "measured": ["Measured at 293 K: a = 5.804 Å, b = 14.486 Å and c = 25.418 Å (Rumpf et al., European Journal of Solid State and Inorganic Chemistry 34, 1187, 1997; COD 4030903). The relaxed volume is 1.4% smaller. In the measured cell, the relaxed fractional coordinates put every atom within 0.03 Å of its measured place."], "notes_on_the_results": {"notes": ["Relaxed Cs₂CuNbSe₄: space group Fddd, 16 atoms in the primitive cell, 32.93 Å³ per atom, 4.65 g/cm³", "Neighbours: Cs has 8 Se at 3.66 to 3.88 Å. Cu has 4 Se at 2.44 Å and 2 Nb at 2.89 Å [CuSe₄ tetrahedron]. Nb has 4 Se at 2.41 Å and 2 Cu at 2.89 Å [NbSe₄ tetrahedron]. Se has 1 Nb at 2.41 Å, 1 Cu at 2.44 Å (Nb–Se–Cu 73°) and 4 Cs at 3.66 to 3.88 Å.", "Formation energy: −1.159 eV per atom, from bcc Cs (space group Im-3m), fcc Cu (space group Fm-3m), bcc Nb (space group Im-3m) and trigonal Se (space group P3_121).", "Magnetism: no moments survive from a start with parallel spins.", "Band gap (r²SCAN+rVV10): 1.87 eV, indirect, from a point near k = (0.57, 0.08, 0.08) to Γ. The least direct gap is 2.24 eV, at a point near k = (0.47, 0, 0). Here k is in the reciprocal axes of the conventional cell."]}, "run_times": {"this_calculation": ["r²SCAN+rVV10 single point (16 atoms, 20 k-points, spin-polarised): 25 s on 4 vCPUs (AMD EPYC).", "r²SCAN+rVV10 single point (16 atoms, 80 k-points): 18 s on 16 vCPUs (Intel Xeon).", "r²SCAN+rVV10 relaxation (16 atoms, 20 k-points, 6 steps): 33 s on 16 vCPUs (Intel Xeon).", "r²SCAN+rVV10 single point with band energies, 3 runs (16 atoms, 20 k-points): from 8 s (bands at 30 k-points) to 16 s (bands at 45 k-points) on 16 vCPUs (AMD EPYC), summing to 35 s.", "Together these used 25 vCPU-minutes."]}}